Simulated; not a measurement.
{"formula": "V2GeC", "space_group": "P6_3/mmc", "property": "plasma frequency and Fermi velocity", "method": {"name": "r²SCAN", "program": "The DFT code and BoltzTraP2 26.3.1", "known_error": "In our tests on 28 metals, its plasma frequencies missed the measured ones by 13% in the median and were mostly too high, most of all in the magnets Fe and FeSn, at 1.7 and 2.6 times the measured."}, "notes": ["BoltzTraP2 interpolated the bands from 208 irreducible k-points. The sums over the Fermi surface are at 300 K, without spin–orbit coupling. The plasma frequency is Drude's, unscreened. All electrons are taken to have one mean free path λ, which isn't calculated. Correlations that make electrons heavier are left out."], "structure": {"cell": {"a": 3.001, "c": 12.031}, "sites": [["V", "4f", "1/3", "2/3", 0.5888], ["Ge", "2c", "1/3", "2/3", 0.25], ["C", "2a", 0, 0, 0]], "relaxed_in": "r²SCAN", "starting_structure": "a calculated one from the Materials Project"}, "values": {"plasma_frequency_eV": 4.21, "rms_fermi_velocity_1e5_m_per_s": 3.54, "resistivity_times_mean_free_path_1e-16_ohm_m2": 11.5, "lowest_plasma_frequency_eV": 4.19, "highest_plasma_frequency_eV": 4.26, "resistivity_times_mean_free_path_along_best_axis_1e-16_ohm_m2": 10.8, "resistivity_times_mean_free_path_along_worst_axis_1e-16_ohm_m2": 11.9}, "ground_state": {"method": "r²SCAN", "program": "dft", "energy_above_hull_meV_per_atom": 0, "magnetic_order": "none"}, "notes_on_the_results": {"notes": ["The plasma frequency is 4.19 eV in the ab plane and 4.26 along c, with a root mean square of 4.21.", "The resistivity times λ is 11.9 × 10⁻¹⁶ Ω m² in the ab plane and 10.8 along c, with a harmonic mean of 11.5."]}, "run_times": {"this_property": ["r²SCAN single point with band energies, 2 runs (8 atoms, 676 k-points): 9 s (bands at 208 k-points) and 20 s (bands at 81 k-points) on 4 vCPUs (AMD EPYC).", "r²SCAN single point with band energies (8 atoms, 676 k-points, bands at 320 k-points): 4 s on 16 vCPUs (AMD EPYC).", "BoltzTraP2, band interpolation and Boltzmann transport, 2 runs (8 atoms, 6 bands): 5 s (81 irreducible k-points) and 6 s (208 irreducible k-points) on 4 vCPUs (Intel Xeon).", "Together these used 3.7 vCPU-minutes."]}}